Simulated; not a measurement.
{"formula": "Sc2InAl", "space_group": "Cmmm", "property": "orbital make-up of the electronic states", "method": {"name": "r²SCAN, with Löwdin's projections of the states", "program": "our DFT code", "known_error": "In our tests on 61 crystals, our DFT code and VASP agreed within 0.05 eV on a centre and 1 point on a share nine times in ten, but another choice of orbitals often changes a share by 10 to 60% of itself, and typically moves a centre by 0.1 eV, or by 0.3 for an early metal's d and 0.7 for a metal's p."}, "notes": ["Our DFT code projects the states on free atoms' orbitals, made orthogonal by Löwdin's method, and our own script averages over energy, so counts and shares are approximate.", "A shell's centre is the mean energy of the middle 80% of its filled states, over all its element's atoms, and its marks are the means around their 10% and 90% points. Its count includes its share of the bonds, so a formally empty shell has one too.", "Energies are from the Fermi level, and states are counted down to −17 eV. A shell may have gaps between its marks, so its centre is a mean and needn't be a level. Weight in a distant band can pull a mark far out, and the centre too.", "Densities of states are of both spins, and are converged to about 5%, except beside narrow peaks and in dips. Those at the Fermi level are averaged over about 0.1 eV, so beside a steep edge they take in its tail.", "The rest of the states lies in shells that aren't named, such as most elements' outer s, or in no orbital, as between the atoms. Most metals' empty p shells aren't projected on, so their neighbours' counts and shares take in part of that weight.", "The d shell of Sc is wide enough to take in part of the neighbours' states, so its weight in the filled states and at the Fermi level can be too high.", "These states are calculated without spin–orbit coupling, which would split In 5p.", "The remaining notes are on the crystal's structure and ground state.", "r²SCAN can give a metal moments that are too large, or that the real one lacks, and can choose the wrong order."], "caution": "The crystal's structure or ground state is in some doubt; see the notes after the results.", "values": {"filled_shells": {"Sc 3d": {"electrons_per_atom": 1.9, "centre_eV": -1.52, "lower_mark_eV": -4.5, "upper_mark_eV": -0.3}, "In 5s": {"electrons_per_atom": 1.1, "centre_eV": -6.14, "lower_mark_eV": -8.1, "upper_mark_eV": -3.0}, "In 5p": {"electrons_per_atom": 2.5, "centre_eV": -2.68, "lower_mark_eV": -6.2, "upper_mark_eV": -0.8}, "Al 3p": {"electrons_per_atom": 2.4, "centre_eV": -2.4, "lower_mark_eV": -5.9, "upper_mark_eV": -0.8}}, "states_at_the_fermi_level_per_eV_per_atom": 0.54, "mean_states_per_eV_per_atom_in_ranges_from_the_fermi_level": {"−1.5 to 0 eV": 0.62, "−0.3 to 0 eV": 0.48, "0 to 0.3 eV": 0.57, "0 to 1.5 eV": 0.74}, "shares_at_the_fermi_level_percent": {"Sc 3d": 74, "Al 3p": 10, "In 5p": 8, "the rest": 8}, "states_at_the_fermi_level_per_eV_per_atom_of_its_element": {"Sc 3d": 0.8, "In 5s": 0.008, "In 5p": 0.18, "Al 3p": 0.21}}, "structure": {"cell": {"a": 6.21, "b": 8.56, "c": 3.136}, "sites": [["Sc", "4e", 0.25, 0.25, 0], ["In", "2c", 0.5, 0, 0.5], ["Al", "2d", 0, 0, 0.5]], "relaxed_in": "r²SCAN", "starting_structure": "a calculated one from the Alexandria database"}, "ground_state": {"method": "r²SCAN", "program": "our DFT code", "energy_above_hull_meV_per_atom": 22, "magnetic_order": "antiferromagnetic", "kind_of_order_is_decided_in_this_method": false}, "notes_on_the_results": {"notes": ["Within 1.5 eV of the Fermi level the density of states, per eV and atom and averaged over about 0.1 eV, is highest (1.03) at +0.75 eV. Within 1.5 eV of the Fermi level it is lowest (0.46) at −0.15 eV.", "The remaining notes are on the crystal's structure and ground state.", "Another structure of this formula, one from Alexandria in space group P4/mmm, lies 13 meV per atom below the crystal.", "The magnetic order is undecided, since the lowest states are too close to rank with confidence."]}, "run_times": {"this_property": ["Our DFT code, r²SCAN single point with density of states (8 atoms, 264 k-points, 1,848-point k-mesh for the density of states, spin-polarised): 29 s on 16 vCPUs (Intel Xeon)."]}}